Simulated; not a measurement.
{"formula": "KGdSiS4", "space_group": "P2_1", "property": "band gap", "method": {"name": "HSE06, without phonons or spin–orbit coupling", "program": "dft", "known_error": "In our tests on 150 semiconductors to which it gave 1 to 4 eV, HSE06 missed the measured gap by 0.3 eV on average, and was up to about 1 eV too narrow in ionic ones."}, "notes": ["HSE06 with spin–orbit coupling isn't set up here for magnets.", "Coordinates of k are in the reciprocal axes of the conventional cell.", "The remaining notes are on the crystal's structure and ground state.", "r²SCAN+rVV10 can choose the wrong magnetic order, or give one to a crystal that really has none."], "caution": "The crystal's structure or ground state is in some doubt; see the notes after the results.", "structure": {"cell": {"a": 6.402, "b": 6.585, "c": 8.503, "beta": 107.82}, "sites": [["K", "2a", 0.2299, 0, 0.4348], ["Gd", "2a", 0.2703, 0.9824, 0.949], ["Si", "2a", 0.2821, 0.5166, 0.1803], ["S", "2a", 0.0864, 0.5159, 0.3377], ["S", "2a", 0.0847, 0.5641, 0.932], ["S", "2a", 0.48, 0.2513, 0.2099], ["S", "2a", 0.4791, 0.2516, 0.773]], "relaxed_in": "r²SCAN+rVV10", "starting_structure": "a calculated one from the Open Quantum Materials Database"}, "values": {"band_gap_eV": 3.76, "gap_type": "indirect", "valence_top_at": "Γ", "conduction_bottom_at": "zone-boundary point k = (0.5, 0, 0)", "least_direct_gap_eV": 3.85, "least_direct_gap_at": "zone-boundary point k = (0.5, 0, −0.5)", "band_gap_with_spin_orbit_eV": null}, "ground_state": {"method": "r²SCAN+rVV10", "program": "dft", "energy_above_hull_meV_per_atom": 0, "band_gap_eV": 2.98, "magnetic_order": "antiferromagnetic", "kind_of_order_is_decided_in_this_method": false}, "notes_on_the_results": {"notes": ["The remaining notes are on the crystal's structure and ground state.", "The magnetic order is undecided, since the lowest states are too close to rank with confidence."]}, "run_times": {"this_property": ["HSE06 single point with band energies (14 atoms, 24 k-points, bands at 5 k-points, spin-polarised): 50 s on 16 vCPUs (Intel Xeon)."]}}